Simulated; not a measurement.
{"formula": "Y3CuSiS7", "space_group": "P6_3", "property": "point defect", "of": {"defect": "S vacancy", "site": ["S", "6c", 0.1072, 0.5835, 0.7375]}, "method": {"name": "HSE06 supercell at one k-point, with the atoms held where r²SCAN left them after a search in PBEsol, and corrected for its size", "program": "VASP 6.6.1, with our DFT code for the band gap and the permittivities, and pydefect 0.10.1 for the correction", "known_error": "Seven anion vacancies' levels were 0.5 eV from measured ones on average."}, "notes": ["Only the nearest neighbours are listed, so longer bonds may be left out.", "The remaining notes are on the crystal's structure and ground state.", "r²SCAN puts Cu's and Ag's filled d levels too high, so such a compound's gap is typically 0.6 to 1.1 eV too narrow, and can close."], "caution": "Some of these results are doubtful; see the notes after them.", "values": {"host_band_gap_eV": 2.75, "stable_charges": [2, 0], "further_charges_may_be_stable": true, "transition_levels": [{"charges": "+2/0", "above_valence_band_eV": 1.36, "below_conduction_band_eV": 1.39}]}, "structure": {"cell": {"a": 9.887, "c": 5.704}, "sites": [["Y", "6c", 0.1291, 0.3574, 0], ["Cu", "2a", 0, 0, 0.4558], ["Si", "2b", "1/3", "2/3", 0.5892], ["S", "2b", "1/3", "2/3", 0.2209], ["S", "6c", 0.0941, 0.2565, 0.4713], ["S", "6c", 0.1072, 0.5835, 0.7375]], "relaxed_in": "r²SCAN", "starting_structure": "a calculated one from the Materials Project"}, "ground_state": {"method": "r²SCAN", "program": "our DFT code", "energy_above_hull_meV_per_atom": 0, "magnetic_order": "none"}, "notes_on_the_results": {"notes": ["Charges from +2 to 0 were calculated, in a supercell of 48 atoms whose images lie 9.9 Å apart. There, at one mean-value k-point, away from Γ, VASP relaxed eight defect structures with PBEsol, and then, with r²SCAN, the best at each charge that the defect held. A relaxation stops, often at its first step in the second functional, once it is predicted to gain under 4 meV more in the first or 8 meV in the second, and that gain is counted. One that runs out of steps may have up to 50 meV left. The size correction (after Kumagai and Oba) uses a static permittivity of 14.5 to 17.0 by axis. Of three sites it is on the one that is lowest at a charge of +2, by 0.64 and 0.97 eV in PBEsol. Its other charges were started only there, and on another site its levels may differ.", "VASP then ran HSE06 on three of the defect's structures and on the perfect cell, with the atoms held. Those are the states that were stable in r²SCAN or might become so, and the hybrid hasn't tested any other charge. The valence-band top is the perfect cell's highest level, moved by r²SCAN's step from its k-point to the true top, and the gap of 2.7 eV is HSE06's by our DFT code.", "As the Fermi level rises through the gap, the defect's charge goes from +2 to 0. (+2/0) lies 1.36 eV above the valence-band top and 1.39 eV below the conduction-band bottom. It takes more than one electron at once (negative U), and there the charge +1 lies 0.41 eV higher. No negative state was found to be stable in the gap.", "Counting from the valence-band top, the study from r²SCAN's energies, in the same gap, has (+2/0) at 1.31 eV.", "At a charge of +2, one Si atom nearby moves 1.2 Å away from the site, and then has 4 S at 2.07 to 2.26 Å. At a charge of 0, its nearest Si (at first 2.13 Å away) moves about 0.3 Å inwards.", "No run was made at a negative charge, since the search stops where PBEsol shows no level of the defect's own for more electrons, so such a state isn't ruled out.", "HSE06 often makes so wide a gap too narrow, by a few tenths of an eV or, in the widest, by over 2 eV, so levels may lie further from one edge or both than is given, and one just inside the true gap may be missed."]}, "run_times": {"this_property": ["Our DFT code, r²SCAN single point (24 atoms, 36 k-points): 24 s on 4 vCPUs (Intel Xeon).", "Our DFT code, HSE06 single point with band energies (24 atoms, 36 k-points, bands at 2 k-points): 3.7 min on 16 vCPUs (Intel Xeon).", "Our DFT code, r²SCAN single point with band energies (24 atoms, 45 k-points, bands at 4 k-points): 35 s on 4 vCPUs (Intel Xeon).", "Our DFT code, r²SCAN DFPT Γ-point phonons, permittivity and Born charges with their ground state (24 atoms, 45 k-points, further k-points of its own for the field's response): 1.9 min on 16 vCPUs (AMD EPYC).", "pydefect, finite-size charge corrections, 10 runs: 2 to 4 s each on 4 vCPUs, summing to 31 s.", "Its runs, timed or not, include those on the perfect crystal, and the semilocal search for the defect's structures."]}}